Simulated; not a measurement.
{"formula": "Ba8Sn2P", "space_group": "C2/m", "property": "electric field gradients and quadrupole couplings", "method": {"name": "r²SCAN", "program": "dft", "known_error": "In our tests on 74 crystals, none a known magnet or with a U, 83 quadrupole couplings lay typically 10% from the measured ones, but small ones can be far off, and in four salts with nearly degenerate d orbitals Fe's Mössbauer splittings were mostly 1.6 to 3 times too large."}, "notes": ["The gradients are for atoms at rest. Vzz is the tensor's principal value of largest size. A coupling is the size of eQVzz/h, for the isotope's tabulated quadrupole moment Q (Stone, IAEA, INDC(NDS)-0833, 2021). A site's number counts its element's sites in the structure's order.", "Spin–orbit coupling is left out, which can move the gradients at and beside Sn. In our tests it moved some heavy elements' by next to nothing, and Bi's in Bi₂Se₃ by over half.", "The gradients are those of the magnetic state, whose order, uneven filling of the orbitals or slight distortion can give a site a gradient or an asymmetry that the structure's symmetry forbids. Where it makes a site's atoms differ, the largest is given. An NQR line leaves out the hyperfine field of that order, which would split it."], "caution": "Some of these results are doubtful; see the notes after them.", "structure": {"cell": {"a": 23.098, "b": 5.582, "c": 7.862, "beta": 105.66}, "sites": [["Ba", "4i", 0.0902, 0, 0.4177], ["Ba", "4i", 0.1553, 0, 0.9815], ["Ba", "4i", 0.2731, 0, 0.6841], ["Ba", "4i", 0.4681, 0, 0.1839], ["Sn", "4i", 0.323, 0, 0.2753], ["P", "2a", 0, 0, 0]], "relaxed_in": "r²SCAN", "starting_structure": "a calculated one from the Alexandria database"}, "values": {"sites": {"Ba1": {"Vzz_1e21_V_per_m2": -9.27, "asymmetry": 0.56, "Vzz_axis": "towards a neighbouring P", "isotope": "137Ba", "quadrupole_coupling_size_MHz": 52.9, "highest_NQR_line_MHz": 27.8}, "Ba2": {"Vzz_1e21_V_per_m2": 3.74, "asymmetry": 0.58, "Vzz_axis": "at 65° to its shortest bond (to Sn)", "isotope": "137Ba", "quadrupole_coupling_size_MHz": 21.4, "highest_NQR_line_MHz": 11.3}, "Ba3": {"Vzz_1e21_V_per_m2": 7.41, "asymmetry": 0.89, "Vzz_axis": "at 80° to its shortest bond (to Sn)", "isotope": "137Ba", "quadrupole_coupling_size_MHz": 42.3, "highest_NQR_line_MHz": 23.8}, "Ba4": {"Vzz_1e21_V_per_m2": 8.2, "asymmetry": 0.22, "Vzz_axis": "at 83° to its shortest bond (to P)", "isotope": "137Ba", "quadrupole_coupling_size_MHz": 46.8, "highest_NQR_line_MHz": 23.6}, "Sn": {"Vzz_1e21_V_per_m2": 8.83, "asymmetry": 0.68}, "P": {"Vzz_1e21_V_per_m2": 1.99, "asymmetry": 0.43}}}, "ground_state": {"method": "r²SCAN", "program": "dft", "energy_above_hull_meV_per_atom": 65, "magnetic_order": "antiferromagnetic", "kind_of_order_is_decided_in_this_method": false}, "notes_on_the_results": {"notes": ["At Ba1, a coarser mesh of k-points changes the gradient by 6%.", "At Ba2, a coarser mesh of k-points changes the gradient by 20%.", "At Ba3, a coarser mesh of k-points changes the gradient by 7%.", "At Sn and P, a coarser mesh of k-points may change the gradient by up to a quarter, or by 0.04 × 10²¹ V/m² where it is small.", "Where the asymmetry is near 1, Vzz's sign and axis say little.", "The remaining notes are on the crystal's structure and ground state.", "The magnetic order is undecided, since the lowest states are too close to rank with confidence. DFT often gives a metal weak moments that the real one lacks, so this one's may not be real."]}, "run_times": {"this_property": ["r²SCAN single point with electric field gradients, with its SCF unconverged (22 atoms, 196 k-points, spin-polarised): 22 min on 16 vCPUs (AMD EPYC).", "r²SCAN single point with electric field gradients, 2 runs (22 atoms, spin-polarised): 14 min (100 k-points) and 26 min (196 k-points) on 32 vCPUs.", "Together these used 27 vCPU-hours."]}}